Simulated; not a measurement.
{"formula": "RbCaAcCl6", "space_group": "P-31c", "property": "orbital make-up of the electronic states", "method": {"name": "r²SCAN+rVV10, with Löwdin's projections of the states", "program": "our DFT code", "known_error": "In our tests on 61 crystals, our DFT code and VASP agreed within 0.05 eV on a centre and 1 point on a share nine times in ten, but another choice of orbitals often changes a share by 10 to 60% of itself, and typically moves a centre by 0.1 eV, or by 0.3 for an early metal's d and 0.7 for a metal's p."}, "notes": ["Our DFT code projects the states on free atoms' orbitals, made orthogonal by Löwdin's method, and our own script averages over energy, so counts and shares are approximate.", "A shell's centre is the mean energy of the middle 80% of its filled states, over all its element's atoms, and its marks are the means around their 10% and 90% points. Its count includes its share of the bonds, so a formally empty shell has one too.", "Energies are from the valence-band top, and states are counted down to −12 eV, or −17 for Rb 4p, Ac 6d and Cl 3p. A shell may have gaps between its marks, so its centre is a mean and needn't be a level. Weight in a distant band can pull a mark far out, and the centre too.", "The shares of the highest filled and the lowest empty state are means over any states that are degenerate with them. Those within 0.3 eV can differ, since a flatter band nearby can outweigh that state.", "The rest of the states lies in shells that aren't named, such as most elements' outer s, or in no orbital, as between the atoms. At the lowest empty state it is so large that the named shells are a poor description. Most metals' empty p shells aren't projected on, so their neighbours' counts and shares take in part of that weight.", "The empty d shell of Ca is projected on for the shares, and not for the counts.", "The d shells of Ca and Ac are wide enough to take in part of the neighbours' states, so their weight in the filled states can be too high.", "The f shell of Ac is empty in the free atom, so its count is mixed in from other states, and its weight in the filled states depends much on the projection.", "These states are calculated without spin–orbit coupling, which would split Rb 4p.", "The remaining notes are on the crystal's structure and ground state.", "The gap of a halide in r²SCAN+rVV10 is typically 25 to 35% too narrow, by our tests."], "values": {"filled_shells": {"Rb 4p": {"electrons_per_atom": 6.0, "centre_eV": -7.93, "lower_mark_eV": -8.0, "upper_mark_eV": -7.9}, "Ac 6d": {"electrons_per_atom": 1.5, "centre_eV": null, "lower_mark_eV": null, "upper_mark_eV": -0.7}, "Ac 5f": {"electrons_per_atom": 0.5, "centre_eV": -0.69, "lower_mark_eV": -5.8, "upper_mark_eV": -0.2}, "Cl 3p": {"electrons_per_atom": 5.6, "centre_eV": -0.75, "lower_mark_eV": -1.5, "upper_mark_eV": -0.2}}, "shares_within_0.3_eV_of_the_valence_band_top_percent": {"Cl 3p": 96, "Ac 5f": 1, "Ac 6d": 1, "the rest": 1}, "shares_within_0.3_eV_of_the_conduction_band_bottom_percent": {"Ac 6d": 57, "Ca 3d": 14, "Cl 3p": 7, "Ac 5f": 1, "the rest": 20}, "shares_of_the_highest_filled_state_percent": {"Cl 3p": 98, "Ac 5f": 2, "the rest": 1}, "shares_of_the_lowest_empty_state_percent": {"Ac 6d": 6, "Ac 5f": 2, "the rest": 92}}, "structure": {"cell": {"a": 7.43, "c": 13.05}, "sites": [["Rb", "2b", 0, 0, 0], ["Ca", "2c", "1/3", "2/3", 0.25], ["Ac", "2d", "2/3", "1/3", 0.25], ["Cl", "12i", 0.0157, 0.3785, 0.1321]], "relaxed_in": "r²SCAN+rVV10", "starting_structure": "a calculated one from the Alexandria database"}, "ground_state": {"method": "r²SCAN+rVV10", "program": "our DFT code", "energy_above_hull_meV_per_atom": 100, "magnetic_order": "none"}, "notes_on_the_results": {"notes": ["Part of Ac 6d lies far down, among the s bands, which pull its lower mark down to −13.0 eV, and can pull its centre too, which comes out at −3.46 eV, so neither is given as a value.", "The highest energy at which Rb 4p holds most of the states is −7.91 eV, and the next band begins 6.10 eV above that."]}, "run_times": {"this_property": ["Our DFT code, r²SCAN+rVV10 single point with density of states, 2 runs (18 atoms, 48 k-points, 405-point k-mesh for the density of states): 63 to 65 s each on 16 vCPUs (Intel Xeon).", "Of these, the runs added for the analysis of the shells (methods run: r²SCAN+rVV10) used 17 vCPU-minutes.", "Of these, the runs added for the analysis of the band edges (methods run: r²SCAN+rVV10) used 17 vCPU-minutes.", "A calculation may also rest on runs that weren't added for it."]}}